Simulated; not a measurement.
{"formula": "PtSe2O5", "space_group": "C2/c", "property": "spin–orbit splittings at the band edges", "method": {"name": "r²SCAN with spin–orbit coupling", "program": "dft", "known_error": "In our tests on 11 semiconductors with no atom heavier than tellurium, r²SCAN's split-off energies were typically 5% under the measured ones (in Carrier and Wei, arXiv:cond-mat/0403409), while its gaps are usually too narrow, and its spin splittings have had only one test against measurement (Sakano et al., arXiv:1205.3005)."}, "notes": ["The bands, and so the gap, were made self-consistent with spin–orbit coupling, with no atom moved.", "The crystal has an inversion, which with time reversal keeps every level twofold, so no band's spins are split.", "Coordinates of k are in the reciprocal axes of the conventional cell.", "The remaining notes are on the crystal's structure and ground state.", "In our tests on compounds of Rh, Ir, Pd, Pt or Au with oxygen or a halogen, the gap in r²SCAN+rVV10 was typically 30 to 50% narrower than HSE06's, which may itself be too wide."], "structure": {"cell": {"a": 12.019, "b": 5.821, "c": 6.812, "beta": 104.14}, "sites": [["Pt", "4a", 0, 0, 0], ["Se", "8f", 0.1394, 0.3964, 0.3081], ["O", "4e", 0, 0.5265, 0.25], ["O", "8f", 0.1289, 0.2248, 0.1044], ["O", "8f", 0.1284, 0.2261, 0.5058]], "relaxed_in": "r²SCAN+rVV10", "starting_structure": "a guess, made by putting other elements into another crystal's structure, and relaxing or resizing it with learned potentials"}, "values": {"r²SCAN_gap_without_the_coupling_eV": 1.21, "r²SCAN_gap_with_the_coupling_eV": 1.14, "valence_top_at": "near k = (0.01, 0.48, 0)", "conduction_bottom_at": "near k = (0.01, 0.48, 0)", "valence_spin_splitting_meV": 0, "valence_spin_splitting_coefficient_α_eV_Å": 0, "conduction_spin_splitting_meV": 0, "conduction_spin_splitting_coefficient_α_eV_Å": 0}, "ground_state": {"method": "r²SCAN+rVV10", "program": "dft", "energy_above_hull_meV_per_atom": 68, "magnetic_order": "none"}, "notes_on_the_results": {"notes": ["Without the coupling, the valence edge at the zone-boundary point k = (0.5, 0.5, 0) has three levels within 839 meV. With it, the second pair of levels there lies 546 meV lower than the first, and the third 1.00 eV lower. The closest fit to one threefold level has a split-off energy of 486 meV. That doesn't count as a value, since levels so far apart may be unrelated, and fit by chance.", "Without the coupling, the conduction edge isn't a threefold level that lies clear of the other bands, so it gets no split-off energy."]}, "run_times": {"this_property": ["r²SCAN single point (16 atoms, 48 k-points): 12 s on 4 vCPUs (Intel Xeon).", "r²SCAN single point (16 atoms, 192 k-points): 5 s on 16 vCPUs (AMD EPYC).", "r²SCAN single point with band energies, 2 runs (16 atoms, 48 k-points): 7 s (bands at 64 k-points) and 10 s (bands at 107 k-points) on 16 vCPUs (AMD EPYC).", "r²SCAN single point with band energies (16 atoms, 48 k-points, bands at 30 k-points): 27 s on 4 vCPUs (AMD EPYC).", "r²SCAN+SOC single point with band energies (16 atoms, 48 k-points, with a search for the band edges): 5.5 min on 16 vCPUs (AMD EPYC).", "Together these used 97 vCPU-minutes."]}}